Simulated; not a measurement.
{"formula": "Sr2Pd2Au", "space_group": "Immm", "property": "Mössbauer parameters", "of": {"nucleus": "197Au"}, "method": {"name": "r²SCAN", "program": "dft", "known_error": "Those of linear gold(I) were 11 to 38% too small, and those of square-planar gold(III) up to 1.9 mm/s off, most of all where the measured one is near zero."}, "notes": ["Spin–orbit coupling is left out, which can move the gradients at and beside Au. In our tests it moved some heavy elements' by next to nothing, and Bi's in Bi₂Se₃ by over half.", "Where the asymmetry is near 1, the signs and Vzz's axis say little.", "The line was fitted to shifts from −1.47 to +2.45 mm/s, so one outside that range may be further off."], "values": {"sites": {"Au": {"isomer_shift_mm_per_s": null, "quadrupole_splitting_mm_per_s": 3.28, "Vzz_1e21_V_per_m2": 27.0, "asymmetry": 0.97}}}, "structure": {"cell": {"a": 4.693, "b": 5.738, "c": 8.94}, "sites": [["Sr", "4i", 0, 0, 0.3009], ["Pd", "4g", 0, 0.2606, 0], ["Au", "2b", 0, 0.5, 0.5]], "relaxed_in": "r²SCAN", "starting_structure": "a calculated one from the Alexandria database"}, "ground_state": {"method": "r²SCAN", "program": "dft", "energy_above_hull_meV_per_atom": 14, "magnetic_order": "none"}, "notes_on_the_results": {"notes": ["The parameters are for atoms at rest. Velocities are for the γ ray of 77.3 keV. The splitting has the sign of eQVzz, for the ground level's tabulated quadrupole moment Q of +547 mb (Stone, IAEA, INDC(NDS)-0833, 2021).", "At Au the isomer shift comes out as +4.80 mm/s.", "At Au the asymmetry is so near 1 that the quadrupole splitting and Vzz have no sign.", "By Löwdin's projections in the DFT code, Au's d orbitals hold 9.70 electrons, and dxy + dx²−y² − (dxz + dyz)/2 − dz² is +0.02, with z along the axis of Vzz. These counts move charge from anions to cations, so they compare only between sites with like neighbours, and to about 0.03 electron. A positive imbalance makes Vzz more positive, but uneven p orbitals, which aren't counted, often outweigh it.", "The isomer shift is against a source in Pt, from the density at the nucleus by a straight line that is fitted to the measured shifts of 12 sites. It misses those by nearly a fifth of their range, so the shift isn't given as a value."]}, "run_times": {"this_property": ["r²SCAN single point with electric field gradients (5 atoms, 3,645 k-points): 1.9 min on 4 vCPUs (Intel Xeon).", "r²SCAN single point with electric field gradients on a coarser k-mesh as a check (5 atoms, 1,568 k-points): 91 s on 4 vCPUs (Intel Xeon).", "r²SCAN single point (5 atoms, 784 k-points): 17 s on 4 vCPUs (AMD EPYC).", "Together these used 15 vCPU-minutes."]}}